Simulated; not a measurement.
{"formula": "K2MnS2", "space_group": "Ibam", "property": "lattice thermal conductivity", "of": {"temperature_K": 600}, "method": {"name": "the phonons' Boltzmann equation with three-phonon, four-phonon and isotope scattering but none by spins, and wave-like tunnelling between branches, on forces from r²SCAN+rVV10", "program": "The DFT code, phono3py 4.13 and FourPhonon 1.3, with our own scripts for the force constants", "known_error": "In our tests near 300 K, some in PBEsol, crystals that were too anharmonic for this method or had imaginary modes came out at 0.3 to 4 times the measured value."}, "notes": ["The forces are those of the antiferromagnetic state that was calculated, at 0 K. Heat that the spins carry is left out, and so is their scattering of phonons. That scattering would lower the lattice's part, above all where the spins are disordered. In our test at 300 K, MnF₂, MnO and MnTe, and NiO and Fe₂O₃ with a U, came out at 0.7 to 1.4 times their measured conductivities, but Cr₂O₃ at 3.4 times.", "Wavevectors q are in the reciprocal axes of the conventional cell. After ≡ comes the shortest equivalent one.", "The remaining notes are on the crystal's structure and ground state.", "Without a U, the gap in r²SCAN+rVV10 of a compound with moments on an open d shell can be several times too narrow.", "r²SCAN+rVV10 can choose the wrong magnetic order, or give one to a crystal that really has none."], "caution": "Some of these results are doubtful; see the notes after them.", "values": {"conductivity_W_per_m_K": null}, "structure": {"cell": {"a": 6.86, "b": 12.575, "c": 6.055}, "sites": [["K", "8j", 0.1564, 0.3527, 0], ["Mn", "4a", 0, 0, 0.25], ["S", "8j", 0.195, 0.1035, 0]], "relaxed_in": "r²SCAN+rVV10", "starting_structure": "a measured one from the Crystallography Open Database"}, "ground_state": {"method": "r²SCAN+rVV10", "program": "dft", "energy_above_hull_meV_per_atom": 0, "magnetic_order": "antiferromagnetic"}, "notes_on_the_results": {"notes": ["The conductivity isn't settled, since in displacements as large as thermal motion's at 600 K the cubic forces are 34.3% of the harmonic ones, and we trust force constants of the lattice at rest only up to 30%. Its phonons' widths are on average 7.2% of their frequencies. The fitted force constants give no imaginary phonon.", "The solution itself came to 1.02 W/(m K), as a mean over directions. That and the figures below may be far off, and count as no values. In our tests, crystals that were too anharmonic mostly came out at 0.4 to 0.9 times their measured conductivities, but CuI at 4 times. The force constants were fitted to the forces in 128 randomly displaced supercells, with Born charges found by perturbation theory with PBEsol+U, on the crystal as relaxed in that, with a U of 3.9 eV on Mn.", "By direction, the solution came to 0.95 W/(m K) along a, 0.67 along b and 1.44 along c.", "The heat capacity is 1.56 MJ/(m³ K). In displacements as large as classical thermal motion's, the cubic forces are 34% of the harmonic ones. The strongest bonds set that figure, which says little of a loosely held atom. Over all the modes, most of which carry little heat, the phonons' widths are on average 7.2% of their frequencies. Four-phonon collisions make 19% of the scattering of those that carry the heat.", "Half of the heat is carried by phonons below 46 cm⁻¹, and nine tenths below 121, in a spectrum that reaches 328 and whose widest gap runs from 184 to 248. Half is carried by free paths of over 6.6 nm, in modes that hold 1.4% of the heat capacity. Half is carried by phonons that are faster than 2.1 km/s, and half by those that live longer than 2.6 ps. These medians follow whichever modes still carry the heat, so more scattering can raise them. Those figures are of the mean over directions. In the worst one, half of the heat is carried by modes that hold 0.35% of the heat capacity, and the carriers' velocities have a median component that way of 1.5 km/s, and their lifetimes a median of 4.0 ps. In the best, those are 1.1%, 1.9 km/s and 2.1 ps.", "By frequency, in steps of 20 cm⁻¹ from zero, the shares of the heat are 15, 29, 22, 11, 6, 6, 4 and 2%, with 4% above 160. By branch, counted from the lowest at each wavevector, the first 6 carry 24, 26, 25, 3, 2 and 2%, and the other 24 together 17%.", "These are the 8 modes with the largest shares of the heat on this mesh of 990 wavevectors, each with its number of equivalent wavevectors, its frequency, speed and lifetime, and their joint share: branch 3 at q = (1/9, 1/5, 1/11), ×8, 38 cm⁻¹, 4.0 km/s, 5.0 ps, 1.9%; branch 3 at q = (0, 1/5, 1/11), ×4, 30 cm⁻¹, 4.0 km/s, 9.4 ps, 1.9%; branch 3 at q = (1/9, 0, 1/11), ×4, 33 cm⁻¹, 4.5 km/s, 6.2 ps, 1.6%; branch 3 at q = (0, 0, 1/11), ×2, 25 cm⁻¹, 4.9 km/s, 9.5 ps, 1.6%; branch 2 at q = (1/9, 1/5, 0), ×4, 17 cm⁻¹, 2.3 km/s, 24 ps, 1.6%; branch 1 at q = (0, 1/5, 0), ×2, 9 cm⁻¹, 1.7 km/s, 74 ps, 1.6%; branch 2 at q = (1/9, 0, 0), ×2, 14 cm⁻¹, 2.5 km/s, 32 ps, 1.6%; branch 3 at q = (1/9, 0, 0), ×2, 22 cm⁻¹, 4.1 km/s, 12 ps, 1.6%. The modes nearest Γ also stand for the longer waves that the mesh misses, so their shares, and those of the lowest frequencies, depend on the mesh. The four-phonon rates are sampled at random, so the lifetime and share of a mode that is scattered mostly that way can be far off.", "It would be 21% higher without four-phonon scattering, the same with one isotope of each element, and 1% lower by relaxation times, which treat every collision as resisting the flow. Tunnelling between modes gives 23% of it, or 0.24 W/(m K), which is left out of the shares of the heat above. Our own correction for the longest sound waves, which phono3py's mesh samples poorly, gives 8% of the conductivity. In grains of 100 nm, whose walls scatter every phonon, it is 0.91 W/(m K), or 89% as much. That includes 0.24 W/(m K) of tunnelling, which was calculated again with the walls' scattering added to the modes' widths. Of the heat in those grains, tunnelling aside, half is carried below 51 cm⁻¹ and nine tenths below 127, and the lowest three branches carry 72%. With tunnelling, the conductivity within such a grain is 0.85 W/(m K) along a, 0.59 along b and 1.29 along c. Tunnelling isn't calculated again for the mean values without four-phonon scattering and with one isotope of each element, but is held at 0.24 W/(m K).", "By the fitted force constants, the lowest optical mode at Γ is 92 cm⁻¹, moving the atoms mostly along b, with 82% of its kinetic energy on K and 10% on Mn; and the lowest mode of the waves that double the cell, at the zone-boundary point q = (0, 0, 1) ≡ (0, 1, 0), is 30 cm⁻¹, moving the atoms mostly along c, with 35% of its kinetic energy on K, 34% on S and 31% on Mn. Under 40 cm⁻¹ the fit can be off by tens of cm⁻¹, and can hide a weak instability. A mode can be low because its atoms are heavy, so these shares needn't show which atom is held most loosely.", "At 600 K its phonons are strongly damped. Heat then also shifts their frequencies, which is left out, and can change the value by a third or more.", "A separate calculation of its harmonic spectrum, by frozen waves, found no imaginary mode at its own wavevectors."]}, "run_times": {"this_property": ["Drawing of randomly displaced supercells: 2 s on 4 vCPUs (AMD EPYC).", "r²SCAN+rVV10 single point, 132 runs (spin-polarised): from 11 s (30 atoms, 9 k-points) to 40 s (50 atoms, 9 k-points) on 16 vCPUs (AMD EPYC), summing to 47 min.", "PBEsol+U single point, 2 runs (10 atoms, spin-polarised): 12 s (32 k-points) and 22 s (147 k-points) on 4 vCPUs (AMD EPYC).", "PBEsol+U relaxation (10 atoms, 32 k-points, spin-polarised, 5 steps): 19 s on 4 vCPUs (AMD EPYC).", "PBEsol+U single point with band energies (10 atoms, 147 k-points, bands at 66 k-points, spin-polarised): 13 s on 16 vCPUs (AMD EPYC).", "PBEsol+U single point with band energies (10 atoms, 147 k-points, bands at 12 k-points, spin-polarised): 21 s on 4 vCPUs (AMD EPYC).", "PBEsol+U DFPT permittivity and Born charges with their ground state (10 atoms, 72 k-points, further k-points of its own for the field's response, spin-polarised): 23 s on 16 vCPUs (AMD EPYC).", "phono3py and FourPhonon, phonon Boltzmann transport with three-phonon scattering and randomly sampled four-phonon processes, after a fit of force constants to given forces (10 atoms, 990 three-phonon q-points): 7.5 min on 16 vCPUs (AMD EPYC).", "Together these used 15 vCPU-hours."]}}